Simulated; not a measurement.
{"material": "amorphous SiO₂/largely crystalline HfO₂ with an oxide layer of 50% Gd and 50% Ge", "family": "dipole layers between amorphous silica and largely crystalline hafnia", "design": {"dopant": "Ge", "codopant": "Gd", "share": 50}, "added_cations_1e14_per_cm2": {"Gd": 3.63, "Ge": 3.63}, "method": "Learned potentials made this structure. NEP89 quenched the two films, and PET-MAD relaxed them, and then, with every mass set to 25 u, melted the middle of the stack at 5000 K, held it at 3200 K for 4.5 ps, cooled it to 1400 K in 9 ps and then to 100 K, and relaxed it. r²SCAN in VASP at 420 eV (PAW, Γ point, dipole correction) then relaxed it for up to 12 steps, towards 0.12 eV/Å. Atoms tagged 0 stayed where the potentials put them, and those tagged 2 moved as one body. A threshold shift is the vacuum step of a blank, which is the same stack with a layer of HfO₂, less this stack's. The learned potential is poor for open 4f shells, so it melted Y in place of Gd, and only the DFT relaxation tells the two apart. There Gd is trivalent, with its 4f electrons held in the core, so their levels are left out of the gap. Our DFT code has no PAW file of Eu, Gd or Yb with 4f in the core, so VASP calculated these cells. The undoped ones are our DFT code's.", "check_against_measurements": "This method missed its check: for six elements, differences between mean shifts were 0.32 V off, where 0.25 was allowed and predicting no change gives 0.44. That supports a large change's direction, and not its size. The other quantities are unchecked. Measured with Gd alone, in other stacks: about −0.35 V from a cap of unknown dose, though +0.11 V without the gate's silicon overlayer (Caraveo-Frescas et al., Applied Physics Letters, 2012). No measured shift was compared for Ge.", "limits": "There is no silicon channel, gate metal or fixed charge, and the layer was put at the interface by hand. The potentials have no explicit long-range electrostatics. PET-MAD's energies favour large dipoles more than r²SCAN's do, so it probably exaggerates differences between layers. The slab's free faces can set its gap. The melt's height is fixed by an assumed volume for each oxide, which the added thickness mostly repeats.", "note": "This is one small glass. Its step scatters from glass to glass by 0.6 to 1.2 V, depending on the layer, so only the mean of many is a prediction. A state's shares are of its weight inside VASP's PAW spheres, and another division would give other shares.", "zero_of_the_shifts": "The blank only adds HfO₂ to HfO₂, which should shift nothing, yet its vacuum step lies 0.26 ± 0.05 V from that of the stack with no layer, for an unknown cause. So the zero of these shifts is unsure by about that much, and those from the blank were mostly more negative than the measured ones.", "threshold_shift_of_all_cells_V": {"mean": -0.28, "standard_error": 0.069, "cells": 125, "mean_from_the_stack_with_no_layer": -0.024}, "r2SCAN": {"vacuum_step_hafnia_less_silica_eV": -1.199, "slab_gap_eV": 4.193, "highest_filled_state_shares": {"O": 0.93, "Si": 0.0, "Hf": 0.07, "Gd": 0.0, "Ge": 0.0}, "lowest_empty_state_shares": {"O": 0.18, "Si": 0.0, "Hf": 0.68, "Gd": 0.04, "Ge": 0.09}, "threshold_shift_V": 0.465, "largest_force_left_eV_per_angstrom": 0.99, "dopants": {"Gd": {"effective_coordination_number": 5.39, "oxygen_bond_angstrom": 2.284, "share_of_its_oxygens_on_Si": 0.21, "share_of_its_oxygens_on_Hf": 0.68}, "Ge": {"effective_coordination_number": 4.2, "oxygen_bond_angstrom": 1.778, "share_of_its_oxygens_on_Si": 0.06, "share_of_its_oxygens_on_Hf": 0.76}}, "Si_O_Si_bridges": 43, "oxygens_on_one_Si": 10, "O_O_bonds": 0}, "structure_from_the_learned_potentials": {"cell_angstrom": [10.5, 10.5, 29.0], "elements": "O O Si O O O O O O O Si O O O Si Si O O Si Si O O Si Si O O Si O Si Si O Si Si Si Si Si O Si Si O Si O Si O O O O O Si O O O O O O Si O O O O O O O Si O O Si O O O O O O Hf Hf Hf O O O Hf O O O O O Hf O O O Hf Hf Hf O O O Hf O O O O O Hf O O O O O O O Hf O O O O Hf O Hf O O Hf Hf O O O Hf O O O O O Hf O Hf Hf Hf Hf O Hf O O O Hf O Hf O O O O Gd O Ge Gd Gd Ge Ge Gd Ge O O O O O O O O O", "tags": "1010001011010010111101101000001110001111111110101111000010000010000101112211222121112211111212222121121221212212111112122111222222211112111222211111111111111111111111", "positions_angstrom": [[8.681, 8.963, 9.87], [10.096, 2.97, 5.947], [1.367, 9.761, 11.158], [10.276, 7.886, 8.07], [8.275, 9.634, 7.427], [0.673, 5.413, 7.188], [8.31, 4.95, 10.232], [6.567, 9.819, 5.282], [1.169, 6.282, 9.646], [1.344, 0.585, 12.005], [7.968, 6.648, 6.296], [6.144, 6.519, 12.676], [10.433, 0.871, 7.491], [6.603, 4.826, 8.288], [6.666, 7.682, 11.676], [10.237, 1.318, 5.937], [7.715, 1.669, 13.209], [10.108, 2.794, 12.778], [8.929, 1.785, 12.14], [1.501, 4.922, 10.453], [8.426, 7.992, 5.44], [3.656, 2.001, 11.002], [4.971, 5.585, 11.991], [3.906, 7.888, 7.846], [3.913, 6.653, 11.304], [9.047, 0.356, 5.312], [1.273, 0.52, 8.322], [5.052, 3.951, 6.466], [8.095, 9.594, 5.814], [8.754, 8.41, 8.378], [5.68, 4.707, 10.806], [4.053, 8.227, 10.913], [3.175, 2.595, 9.62], [2.573, 0.771, 5.782], [4.541, 2.48, 6.917], [5.128, 10.182, 5.947], [2.803, 9.038, 11.55], [0.754, 3.954, 13.05], [9.152, 9.182, 11.403], [8.052, 8.312, 12.223], [6.805, 5.365, 9.822], [5.458, 8.787, 11.549], [6.146, 3.678, 17.237], [2.765, 4.183, 9.799], [4.263, 4.718, 13.099], [2.347, 10.496, 7.218], [4.732, 2.303, 14.164], [4.578, 6.407, 7.697], [9.274, 3.7, 9.912], [0.236, 3.92, 10.511], [6.74, 6.967, 10.197], [8.626, 2.42, 10.663], [7.896, 7.128, 7.865], [5.435, 1.147, 6.629], [3.135, 2.264, 6.121], [9.962, 4.317, 6.909], [9.183, 0.226, 11.805], [4.354, 2.448, 8.524], [2.32, 7.533, 7.607], [6.473, 6.124, 5.939], [8.878, 5.3, 6.186], [1.109, 0.936, 5.102], [4.07, 8.474, 9.331], [0.96, 6.769, 8.082], [9.624, 3.639, 8.356], [4.681, 8.892, 6.832], [5.628, 5.337, 7.089], [1.837, 1.884, 8.991], [3.78, 10.468, 5.023], [4.387, 8.611, 17.82], [1.974, 3.218, 13.861], [1.145, 9.947, 9.542], [5.673, 5.657, 21.966], [6.927, 2.155, 23.548], [0.574, 1.926, 19.935], [5.658, 1.978, 19.829], [8.396, 5.659, 22.153], [5.673, 2.156, 21.966], [5.635, 0.406, 23.923], [2.851, 7.101, 17.209], [5.634, 7.412, 23.922], [4.199, 7.557, 20.32], [2.924, 0.258, 17.6], [10.055, 3.092, 15.611], [0.381, 3.908, 23.914], [9.512, 7.407, 22.441], [1.827, 8.216, 18.697], [10.145, 7.308, 20.37], [3.064, 5.961, 15.37], [6.606, 2.488, 14.611], [0.135, 9.088, 19.471], [6.93, 9.154, 23.548], [0.02, 10.404, 17.427], [3.148, 2.158, 22.162], [5.676, 9.152, 21.964], [9.51, 3.907, 22.44], [0.381, 0.407, 23.915], [9.476, 0.407, 19.954], [8.397, 9.156, 22.154], [4.98, 2.836, 18.041], [2.725, 8.499, 15.674], [4.26, 7.41, 22.452], [0.986, 6.59, 16.612], [8.077, 7.405, 23.971], [2.822, 3.907, 23.974], [6.909, 7.18, 19.348], [5.634, 3.91, 23.923], [7.584, 4.126, 14.077], [8.075, 3.907, 23.966], [1.672, 9.156, 23.548], [10.162, 3.851, 20.449], [0.38, 7.407, 23.915], [9.305, 8.26, 17.997], [6.639, 4.936, 18.105], [7.971, 6.564, 17.786], [7.497, 2.54, 19.465], [3.209, 3.949, 18.616], [0.424, 5.651, 21.958], [2.387, 3.536, 16.754], [1.674, 5.655, 23.546], [6.929, 5.657, 23.547], [10.218, 2.411, 18.151], [4.39, 0.456, 20.316], [1.56, 10.5, 19.917], [9.511, 0.408, 22.442], [3.145, 9.16, 22.162], [2.821, 0.408, 23.977], [3.146, 5.659, 22.16], [0.42, 2.155, 21.96], [8.077, 0.406, 23.969], [4.262, 0.408, 22.453], [9.464, 5.524, 18.706], [6.174, 9.438, 17.173], [3.321, 9.52, 19.377], [8.395, 1.283, 18.261], [4.262, 3.91, 22.451], [1.588, 5.215, 19.072], [5.396, 6.069, 19.79], [4.621, 3.973, 20.254], [0.422, 9.152, 21.96], [8.394, 2.156, 22.154], [1.674, 2.157, 23.546], [2.82, 7.407, 23.975], [3.64, 4.164, 14.87], [7.055, 7.833, 16.551], [10.442, 5.129, 13.94], [8.051, 10.394, 16.592], [6.522, 0.355, 18.636], [1.146, 1.605, 16.421], [2.345, 2.475, 19.478], [9.075, 4.367, 14.867], [3.094, 1.388, 12.91], [0.219, 4.636, 17.219], [3.398, 10.097, 16.036], [0.122, 5.56, 20.066], [1.11, 7.233, 14.6], [9.457, 9.28, 16.541], [2.43, 0.595, 14.962], [8.872, 5.486, 16.182], [10.079, 8.652, 15.083], [5.123, 10.273, 15.709], [0.192, 8.676, 11.637], [1.567, 5.051, 12.096], [7.249, 2.566, 16.671], [5.45, 4.11, 15.837], [4.085, 5.788, 18.18]]}, "structure_after_r2SCAN": {"cell_angstrom": [10.5, 10.5, 29.0], "elements": "O O Si O O O O O O O Si O O O Si Si O O Si Si O O Si Si O O Si O Si Si O Si Si Si Si Si O Si Si O Si O Si O O O O O Si O O O O O O Si O O O O O O O Si O O Si O O O O O O Hf Hf Hf O O O Hf O O O O O Hf O O O Hf Hf Hf O O O Hf O O O O O Hf O O O O O O O Hf O O O O Hf O Hf O O Hf Hf O O O Hf O O O O O Hf O Hf Hf Hf Hf O Hf O O O Hf O Hf O O O O Gd O Ge Gd Gd Ge Ge Gd Ge O O O O O O O O O", "tags": "1010001011010010111101101000001110001111111110101111000010000010000101112211222121112211111212222121121221212212111112122111222222211112111222211111111111111111111111", "positions_angstrom": [[8.657, 8.946, 9.871], [10.096, 2.97, 5.947], [1.331, 9.736, 11.14], [10.276, 7.886, 8.07], [8.275, 9.634, 7.427], [0.673, 5.413, 7.188], [8.302, 4.922, 10.239], [6.567, 9.819, 5.282], [1.168, 6.26, 9.642], [1.272, 0.548, 12.008], [7.968, 6.648, 6.296], [6.123, 6.496, 12.684], [10.433, 0.871, 7.491], [6.603, 4.826, 8.288], [6.651, 7.661, 11.694], [10.237, 1.318, 5.937], [7.687, 1.604, 13.202], [10.07, 2.756, 12.776], [8.904, 1.745, 12.134], [1.49, 4.908, 10.472], [8.426, 7.992, 5.44], [3.68, 1.947, 10.994], [4.948, 5.562, 12.002], [3.906, 7.888, 7.846], [3.888, 6.648, 11.324], [9.047, 0.356, 5.312], [1.273, 0.52, 8.322], [5.052, 3.951, 6.466], [8.095, 9.594, 5.814], [8.754, 8.41, 8.378], [5.656, 4.706, 10.797], [4.043, 8.22, 10.922], [3.182, 2.578, 9.633], [2.573, 0.771, 5.782], [4.541, 2.48, 6.917], [5.128, 10.182, 5.947], [2.795, 9.057, 11.542], [0.744, 3.885, 13.044], [9.13, 9.149, 11.404], [8.037, 8.286, 12.236], [6.8, 5.354, 9.829], [5.444, 8.771, 11.567], [6.089, 3.512, 17.246], [2.764, 4.159, 9.845], [4.25, 4.679, 13.097], [2.347, 10.496, 7.218], [4.722, 2.236, 14.134], [4.578, 6.407, 7.697], [9.268, 3.672, 9.914], [0.231, 3.893, 10.519], [6.741, 6.955, 10.21], [8.616, 2.39, 10.656], [7.896, 7.128, 7.865], [5.435, 1.147, 6.629], [3.135, 2.264, 6.121], [9.962, 4.317, 6.909], [9.166, 0.189, 11.798], [4.354, 2.448, 8.524], [2.32, 7.533, 7.607], [6.473, 6.124, 5.939], [8.878, 5.3, 6.186], [1.109, 0.936, 5.102], [4.07, 8.461, 9.337], [0.96, 6.769, 8.082], [9.624, 3.639, 8.356], [4.681, 8.892, 6.832], [5.628, 5.337, 7.089], [1.843, 1.876, 8.997], [3.78, 10.468, 5.023], [4.378, 8.434, 17.822], [1.994, 3.144, 13.791], [1.13, 9.934, 9.527], [5.602, 5.457, 21.952], [6.856, 1.955, 23.533], [0.444, 1.719, 19.937], [5.547, 1.785, 19.822], [8.325, 5.459, 22.138], [5.602, 1.956, 21.951], [5.564, 0.206, 23.908], [2.878, 6.967, 17.156], [5.563, 7.212, 23.907], [4.153, 7.34, 20.324], [2.975, 0.064, 17.614], [10.039, 2.949, 15.638], [0.31, 3.708, 23.9], [9.441, 7.207, 22.426], [1.819, 8.02, 18.708], [10.105, 7.132, 20.37], [3.097, 5.864, 15.37], [6.578, 2.4, 14.609], [0.118, 8.892, 19.431], [6.859, 8.954, 23.533], [0.124, 10.109, 17.468], [3.077, 1.958, 22.147], [5.605, 8.952, 21.95], [9.439, 3.707, 22.425], [0.31, 0.207, 23.9], [9.408, 0.235, 19.948], [8.326, 8.956, 22.139], [4.915, 2.678, 18.044], [2.721, 8.382, 15.643], [4.189, 7.21, 22.438], [0.999, 6.477, 16.593], [8.006, 7.205, 23.956], [2.751, 3.707, 23.96], [6.865, 6.977, 19.39], [5.563, 3.71, 23.908], [7.548, 4.044, 14.098], [8.004, 3.707, 23.952], [1.601, 8.956, 23.533], [10.112, 3.648, 20.44], [0.309, 7.207, 23.9], [9.259, 8.056, 18.003], [6.587, 4.758, 18.129], [7.915, 6.388, 17.809], [7.367, 2.391, 19.496], [3.155, 3.808, 18.598], [0.352, 5.451, 21.944], [2.436, 3.492, 16.679], [1.603, 5.455, 23.532], [6.858, 5.457, 23.533], [10.027, 2.192, 18.17], [4.283, 0.282, 20.329], [1.504, 10.313, 19.921], [9.44, 0.208, 22.427], [3.074, 8.96, 22.147], [2.75, 0.208, 23.962], [3.075, 5.459, 22.146], [0.349, 1.955, 21.945], [8.006, 0.206, 23.955], [4.19, 0.208, 22.438], [9.408, 5.349, 18.718], [6.138, 9.278, 17.173], [3.262, 9.344, 19.354], [8.264, 1.149, 18.303], [4.191, 3.71, 22.436], [1.556, 5.021, 19.125], [5.348, 5.883, 19.793], [4.45, 3.737, 20.263], [0.351, 8.952, 21.945], [8.322, 1.956, 22.139], [1.603, 1.957, 23.532], [2.749, 7.207, 23.96], [3.623, 4.059, 14.854], [6.998, 7.662, 16.594], [10.434, 5.021, 13.989], [8.05, 10.228, 16.679], [6.403, 0.194, 18.648], [1.24, 1.448, 16.662], [2.071, 2.2, 18.96], [9.058, 4.223, 14.885], [3.103, 1.242, 12.883], [0.209, 4.518, 17.196], [3.404, 9.962, 16.005], [0.069, 5.38, 20.075], [1.094, 7.129, 14.546], [9.453, 9.112, 16.567], [2.43, 0.531, 15.012], [8.824, 5.351, 16.202], [9.993, 8.479, 15.074], [5.132, 10.108, 15.68], [0.173, 8.633, 11.608], [1.516, 5.054, 12.117], [7.184, 2.392, 16.681], [5.422, 3.972, 15.843], [4.037, 5.622, 18.172]]}, "run_times": ["melt and quench of 2 cells with the learned potential PET-MAD, 64 runs (166 atoms): 2,104 to 4,694 s each on 4 vCPUs (AMD EPYC, Intel Xeon).", "r²SCAN relaxation in VASP, 128 runs (166 atoms): 551 to 18,823 s each on 16 vCPUs (AMD EPYC, Intel Xeon).", "HSE06 single point in VASP, 4 runs (166 atoms): 1,430 to 2,333 s each on 16 vCPUs (AMD EPYC, Intel Xeon)."]}